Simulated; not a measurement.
{"formula": "Hg3CdS4", "space_group": "I-42m", "property": "Seebeck coefficient against doping and temperature", "of": {"carriers": "holes"}, "method": {"name": "Boltzmann equation at a constant relaxation time, on HSE06's bands with spin–orbit coupling, as our own script fitted them to its levels and r²SCAN's", "program": "The DFT code and BoltzTraP2 26.3.1", "known_error": "In our tests on 16 doped crystals with gaps under 1 eV in r²SCAN, it missed 66 measured coefficients by 20 μV/K in the median, and nine in ten by under 70."}, "notes": ["BoltzTraP2 interpolated the bands from 194 k-points that symmetry leaves distinct, and misses further points near the edges by about 2 meV.", "Each mass is that of one parabolic band with as many holes and the same conductivity or Seebeck coefficient. Those are of the holes alone, and count the undoped crystal's own among them.", "The values without an axis are for grains of all orientations side by side.", "While one sign of carrier conducts, the coefficient depends on how the relaxation time changes with energy, and not on its length. The second set of values has scattering in proportion to the density of states, which in doped crystals missed measurements by more, nearly always falling short, and sometimes had the wrong sign.", "The highest power factor is sought among the dopings of 10¹⁷ to 10²¹ per cm³ that give the coefficient the carriers' own sign, and leave the Fermi level within 0.5 eV of the gap.", "Doping only moves the Fermi level in the static crystal's bands, which is crude at 10²¹ per cm³. Phonon drag and polarons are left out, and whether the crystal can be so doped or so heated isn't calculated.", "The remaining notes are on the crystal's structure and ground state.", "The ground state's two gaps alone don't show whether spin–orbit coupling has inverted the bands."], "caution": "Some of these results are doubtful; see the notes after them.", "values": {"net_doping_per_cm3": [1e+18, 1e+19, 1e+20, 1e+21], "seebeck_coefficient_microvolt_per_K": {"300 K": [571, 374, 185, 54], "600 K": [659, 462, 267, 101], "900 K": [493, 511, 318, 138]}, "seebeck_coefficient_with_scattering_by_density_of_states_microvolt_per_K": {"300 K": [514, 319, 144, 34], "600 K": [571, 412, 221, 68], "900 K": [-486, 301, 267, 98]}, "seebeck_coefficient_by_axis_microvolt_per_K": {"a": {"300 K": [571, 374, 185, 54], "600 K": [659, 461, 267, 101], "900 K": [493, 511, 317, 138]}, "c": {"300 K": [572, 374, 185, 54], "600 K": [659, 462, 267, 101], "900 K": [492, 511, 318, 138]}}, "conductivity_over_relaxation_time_1e18_per_ohm_m_s": {"300 K": [0.037, 0.37, 3.8, 37], "600 K": [0.037, 0.37, 3.7, 36], "900 K": [0.045, 0.37, 3.6, 35]}, "conductivity_over_relaxation_time_by_axis_1e18_per_ohm_m_s": {"a": {"300 K": [0.037, 0.37, 3.8, 37], "600 K": [0.037, 0.37, 3.7, 36], "900 K": [0.045, 0.37, 3.7, 36]}, "c": {"300 K": [0.037, 0.37, 3.7, 36], "600 K": [0.037, 0.37, 3.7, 36], "900 K": [0.045, 0.36, 3.6, 35]}}, "undoped_seebeck_coefficient_microvolt_per_K": {"600 K": -485, "900 K": -302}, "undoped_seebeck_coefficient_with_scattering_by_density_of_states_microvolt_per_K": {"600 K": -644, "900 K": -414}, "undoped_seebeck_coefficient_by_axis_microvolt_per_K": {"a": {"600 K": -484, "900 K": -301}, "c": {"600 K": -486, "900 K": -303}}, "undoped_conductivity_over_relaxation_time_1e18_per_ohm_m_s": {"600 K": 0.0019, "900 K": 0.048}, "undoped_conductivity_over_relaxation_time_by_axis_1e18_per_ohm_m_s": {"a": {"600 K": 0.0019, "900 K": 0.048}, "c": {"600 K": 0.0019, "900 K": 0.048}}, "undoped_carriers_of_each_sign_per_cm3": {"600 K": 6400000000000000.0, "900 K": 1.8e+17}, "fermi_level_below_the_valence_band_top_eV": {"300 K": [-0.1, -0.04, 0.03, 0.2], "600 K": [-0.26, -0.14, -0.01, 0.19], "900 K": [-0.44, -0.26, -0.08, 0.17]}, "conductivity_mass_in_electron_masses": {"300 K": [0.76, 0.76, 0.75, 0.77], "600 K": [0.76, 0.76, 0.76, 0.78], "900 K": [0.77, 0.77, 0.77, 0.8]}, "seebeck_mass_in_electron_masses": {"300 K": [1.8, 1.8, 1.8, 1.8], "600 K": [1.8, 1.8, 1.8, 1.8], "900 K": [1.8, 1.8, 1.8, 1.8]}, "highest_power_factor_over_relaxation_time_1e10_W_per_m_K2_s": {"300 K": 14, "600 K": 38, "900 K": 68}, "doping_at_that_power_factor_per_cm3": {"300 K": 2e+20, "600 K": 6e+20, "900 K": 1e+21}, "seebeck_coefficient_at_that_power_factor_microvolt_per_K": {"300 K": 135, "600 K": 134, "900 K": 141}, "gap_of_these_bands_eV": 0.82}, "structure": {"cell": {"a": 5.883, "c": 11.767}, "sites": [["Hg", "2a", 0, 0, 0], ["Hg", "4d", 0, 0.5, 0.25], ["Cd", "2b", 0, 0, 0.5], ["S", "8i", 0.2484, 0.2484, 0.3758]], "relaxed_in": "r²SCAN+rVV10", "starting_structure": "a calculated one from the Alexandria database"}, "ground_state": {"method": "r²SCAN+rVV10", "program": "dft", "energy_above_hull_meV_per_atom": 35, "magnetic_order": "none"}, "notes_on_the_results": {"notes": ["The bands are r²SCAN's, corrected by a fit to HSE06's own levels at 46 k-points. Near the edges the fit misses a point that is left out of it by about 3 meV, on average.", "The bands have a gap of 0.82 eV, against a gap of 0.18 eV in r²SCAN with spin–orbit coupling. HSE06 was made self-consistent on a thin k-mesh, which can widen a narrow gap by about 0.05 eV.", "Within 0.3 eV of their top, the valence bands have maxima at Γ (one valley) and at Γ (one valley, shared by 2 bands, 0.02 eV lower).", "The undoped crystal's own electrons and holes change the coefficient by 10 μV/K or more up to 10¹⁸ per cm³ at 900 K, and the second set's often at heavier doping and lower temperature too. Those values hang on the gap, and on giving electrons and holes the same relaxation time.", "The undoped values hang on the gap, and the coefficient above all on the assumption that electrons and holes have the same relaxation time. At 600 K they hold only for a perfect crystal, since a real one's defects can outnumber so few carriers. At 300 K the gap is too wide for the sums to give them.", "The remaining notes are on the crystal's structure and ground state.", "In r²SCAN+rVV10, a gap as narrow as this crystal's is often half the real one, or less."]}, "run_times": {"this_property": ["r²SCAN single point, 2 runs (8 atoms): 7 s (200 k-points) and 10 s (75 k-points) on 4 vCPUs.", "r²SCAN single point with band energies, 2 runs (8 atoms, 147 k-points): 7 s (bands at 3 k-points) and 22 s (bands at 70 k-points) on 4 vCPUs (Intel Xeon).", "r²SCAN+SOC single point with band energies, 7 runs (8 atoms, 5×5×5 k-mesh): from 10 s (bands at 12 k-points) to 26 s (bands at 78 k-points) on 16 vCPUs (AMD EPYC), summing to 2.1 min.", "Gaussian-process model of a hybrid's correction to the bands, 3 runs: 1 to 2 s each on 4 vCPUs (AMD EPYC), summing to 4 s.", "HSE06+SOC single point with band energies, 2 runs (8 atoms, 16 k-points, light settings): 2.6 min (bands at 18 k-points) and 3.3 min (bands at 23 k-points) on 16 vCPUs (AMD EPYC).", "BoltzTraP2, band interpolation and Boltzmann transport (8 atoms, 12 bands, 194 irreducible k-points): 8 s on 4 vCPUs (AMD EPYC).", "BoltzTraP2, band interpolation and search for valleys (8 atoms, 12 bands, 194 irreducible k-points): 9 s on 4 vCPUs (AMD EPYC).", "Together these used 2.2 vCPU-hours."]}}